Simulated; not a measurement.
{"formula": "HgCoCl4", "space_group": "P-42c", "property": "band gap", "method": {"name": "HSE06, without phonons or spin–orbit coupling, but for the values that name the coupling", "program": "dft", "known_error": "In our tests on 44 magnetic insulators of 3d metals, HSE06 missed the measured gap, mostly an edge of absorption, by 0.7 eV on average, and was usually too wide."}, "notes": ["The least direct gap is taken within one spin.", "Excitations within a partly filled d shell can absorb light far below this gap.", "That is with the moments along c, and is only an estimate, since a magnet's band edges may be other states in the two methods.", "The remaining notes are on the crystal's structure and ground state.", "r²SCAN+U+rVV10 can choose the wrong magnetic order, or give one to a crystal that really has none."], "caution": "The crystal's structure or ground state is in some doubt; see the notes after the results.", "structure": {"cell": {"a": 5.38, "c": 11.021}, "sites": [["Hg", "2e", 0, 0, 0], ["Co", "2b", 0.5, 0, 0.25], ["Cl", "8n", 0.2645, 0.2707, 0.6337]], "relaxed_in": "r²SCAN+U+rVV10 (U = 2.3 eV on Co)", "starting_structure": "a calculated one from the Alexandria database"}, "values": {"band_gap_eV": 3.32, "gap_type": "between opposite spins", "valence_top_at": "A", "conduction_bottom_at": "Γ", "least_direct_gap_eV": 3.62, "least_direct_gap_at": "Γ", "band_gap_with_spin_orbit_eV": 3.32, "sizes_of_the_largest_moments_within_atomic_spheres_μB": {"Co": 2.6}}, "ground_state": {"method": "r²SCAN+U+rVV10", "program": "dft", "energy_above_hull_meV_per_atom": 80, "band_gap_eV": 2.47, "band_gap_with_spin_orbit_eV": 2.47, "magnetic_order": "ferromagnetic", "kind_of_order_is_decided_in_this_method": false}, "notes_on_the_results": {"notes": ["The valence top is in the minority spin, and the conduction bottom in the other.", "Spin–orbit coupling doesn't change the gap in r²SCAN+U+rVV10 on this structure, and so is taken not to change HSE06's.", "The remaining notes are on the crystal's structure and ground state.", "The magnetic order is undecided, since the lowest states are too close to rank with confidence.", "The gap depends on the order: in r²SCAN+U+rVV10 and on the same k-points, another state, with opposed spins and no net moment, has a gap that is 0.19 eV wider."]}, "run_times": {"this_property": ["HSE06 single point (12 atoms, 32 k-points, spin-polarised): 71 s on 16 vCPUs (Intel Xeon)."]}}